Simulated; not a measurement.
{"formula": "La2LuSbO7", "space_group": "Imma", "property": "refractive index and optical absorption", "method": {"name": "r²SCAN by independent particles, moved to HSE06's gap, without excitons, local fields, phonons or spin–orbit coupling", "program": "dft", "known_error": "In our tests on 54 crystals with direct gaps over 1.2 eV, it missed the refractive index measured below the gap by 3% on average, while Abbe numbers were about a quarter too high, and absorption near the edge was often only half the measured."}, "notes": ["If p, d or f levels of Sb form a band edge, spin–orbit coupling mixes them, which can brighten a weak or forbidden transition, though not one that parity forbids, and can shrink the spread between polarisations. r²SCAN misplaces the f levels of La, so the transitions from or to them are unreliable.", "r²SCAN puts lutetium's filled 4f level too high, so it may form the valence top here or mix into it, where a real crystal's doesn't.", "The remaining notes are on the crystal's structure and ground state.", "The gap in r²SCAN is typically 20 to 30% too narrow, by our tests.", "With spin–orbit coupling a gap in r²SCAN is usually too narrow, so it needn't be nearer the real one than the gap without."], "values": {"refractive_index_at_long_wavelengths": 1.95, "electronic_permittivity": 3.81, "refractive_index_at_589_nm": 1.98, "refractive_index_at_589_nm_by_polarisation": {"along a": 1.98, "along b": 1.99, "along c": 1.99}, "birefringence_at_long_wavelengths": 0.008, "birefringence_at_589_nm": 0.009, "abbe_number": 43, "onset_of_direct_absorption_at_1_per_μm_eV": 4.77, "onset_above_band_gap_eV": 0.43, "onset_of_direct_absorption_at_10_per_μm_eV": 5.87, "direct_absorption_at_589_nm_per_μm": 0, "efficiency_of_an_ideal_solar_cell_0.5_μm_thick_by_direct_absorption_percent": 0.0}, "structure": {"cell": {"a": 7.62, "b": 7.686, "c": 10.808}, "sites": [["La", "4a", 0, 0, 0], ["La", "4c", 0.25, 0.25, 0.25], ["Lu", "4d", 0.25, 0.25, 0.75], ["Sb", "4b", 0, 0, 0.5], ["O", "4e", 0, 0.25, 0.1291], ["O", "4e", 0, 0.25, 0.4392], ["O", "4e", 0, 0.25, 0.8522], ["O", "16j", 0.1904, 0.0295, 0.6234]], "relaxed_in": "r²SCAN", "starting_structure": "a guess, made by putting other elements into another crystal's structure, and relaxing or resizing it with learned potentials"}, "ground_state": {"method": "r²SCAN", "program": "dft", "energy_above_hull_meV_per_atom": 0, "magnetic_order": "none"}, "notes_on_the_results": {"notes": ["Every transition is moved up by 1.22 eV, which makes the least direct gap 4.50 eV, as in HSE06. The band gap in HSE06 is 4.34 eV, and without phonons nothing is absorbed between the two.", "The transition across r²SCAN's least direct gap, at Γ, is weak: its Kane energy 2|p|²/m is 0.50 eV, as a mean over polarisations (1.5 along a, 0.00 along b and 0.00 along c). The first transition at that point whose mean Kane energy is 1 eV or more lies 0.94 eV higher.", "Some polarisation reaches 1 per μm at 4.55 eV, and at 5.29 eV all of them do, a spread of 0.74 eV. By axis, it is first reached at 4.55 eV along a, 4.79 eV along b and 5.29 eV along c.", "Up to 12 eV, the mean ε₂, smoothed by 0.1 eV, has a peak of 6.1 at 10.5 eV.", "The onsets share the error of HSE06's gap. In our tests on crystals other than halides to which it gave 4 to 6 eV, HSE06 missed 14 measured band gaps by 0.4 eV on average, nearly always too narrow, and 28 edges of absorption by as much, either way."]}, "run_times": {"this_property": ["HSE06 single point with band energies (22 atoms, 16 k-points, bands at 1 k-point): 20 s on 16 vCPUs (Intel Xeon).", "r²SCAN single point with independent-particle optics (22 atoms, 72 k-points, 36-point k-mesh for the optics, 230 bands, k·p interpolation between the k-points): 2.8 min on 4 vCPUs (Intel Xeon).", "r²SCAN single point with independent-particle optics (22 atoms, 72 k-points, 1 k-point for the optics, 94 empty bands): 40 s on 4 vCPUs (Intel Xeon).", "Together these used 19 vCPU-minutes."]}}